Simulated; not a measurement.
{"material": "amorphous SiO₂/largely crystalline HfO₂ with an oxide layer of 50% Cs and 50% Sc", "family": "dipole layers between amorphous silica and largely crystalline hafnia", "design": {"dopant": "Cs", "codopant": "Sc", "share": 50}, "added_cations_1e14_per_cm2": {"Cs": 3.63, "Sc": 3.63}, "method": "Learned potentials made this structure. NEP89 quenched the two films, and PET-MAD relaxed them, and then, with every mass set to 25 u, melted the middle of the stack at 5000 K, held it at 3200 K for 4.5 ps, cooled it to 1400 K in 9 ps and then to 100 K, and relaxed it. r²SCAN at 500 eV (PAW, Γ point, dipole correction) then relaxed it for up to 12 steps, towards 0.12 eV/Å. Atoms tagged 0 stayed where the potentials put them, and those tagged 2 moved as one body. The undoped stacks' and crystalline oxides' values were calculated beforehand in the DFT code, with the same PAW files. A threshold shift is the vacuum step of a blank, which is the same stack with a layer of HfO₂, less this stack's.", "check_against_measurements": "This method missed its check: for six elements, differences between mean shifts were 0.32 V off, where 0.25 was allowed and predicting no change gives 0.44. That supports a large change's direction, and not its size. The other quantities are unchecked. No measured shift was compared for Cs. Measured with Sc alone, in other stacks: −0.05 V for a whole film of its oxide, with fixed charge taken out (Adachi et al., ECS Transactions 11(4), 157, 2007).", "limits": "There is no silicon channel, gate metal or fixed charge, and the layer was put at the interface by hand. The potentials have no explicit long-range electrostatics. PET-MAD's energies favour large dipoles more than r²SCAN's do, so it probably exaggerates differences between layers. The slab's free faces can set its gap. The melt's height is fixed by an assumed volume for each oxide, which the added thickness mostly repeats.", "note": "This is one small glass. Its step scatters from glass to glass by 0.6 to 1.2 V, depending on the layer, so only the mean of many is a prediction. A state's shares are as the DFT code divides it among the atoms, and another division would give other shares.", "zero_of_the_shifts": "The blank only adds HfO₂ to HfO₂, which should shift nothing, yet its vacuum step lies 0.26 ± 0.05 V from that of the stack with no layer, for an unknown cause. So the zero of these shifts is unsure by about that much, and those from the blank were mostly more negative than the measured ones.", "threshold_shift_of_all_cells_V": {"mean": -1.004, "standard_error": 0.094, "cells": 127, "mean_from_the_stack_with_no_layer": -0.738}, "r2SCAN": {"vacuum_step_hafnia_less_silica_eV": -1.349, "slab_gap_eV": 3.134, "highest_filled_state_shares": {"O": 0.94, "Si": 0.06, "Hf": 0.0, "Cs": 0.0, "Sc": 0.0}, "lowest_empty_state_shares": {"O": 0.4, "Si": 0.0, "Hf": 0.57, "Cs": 0.0, "Sc": 0.03}, "threshold_shift_V": -0.546, "largest_force_left_eV_per_angstrom": 0.063, "dopants": {"Cs": {"effective_coordination_number": 5.52, "oxygen_bond_angstrom": 3.037, "share_of_its_oxygens_on_Si": 0.92, "share_of_its_oxygens_on_Hf": 0.08}, "Sc": {"effective_coordination_number": 4.62, "oxygen_bond_angstrom": 2.058, "share_of_its_oxygens_on_Si": 0.29, "share_of_its_oxygens_on_Hf": 0.71}}, "Si_O_Si_bridges": 45, "oxygens_on_one_Si": 7, "O_O_bonds": 0}, "structure_from_the_learned_potentials": {"cell_angstrom": [10.5, 10.5, 30.0], "elements": "O O O O Si Si O Si Si Si Si O O Si O O O O Si O O O Si O O O Si Si O Si Si Si Si O O O O Si O O O Si O Si O O O O Si O O O O O O Si Si O Si O O O O O Si O O O O Si O O Hf O O O O O O O O O O O O O O Hf O Hf O Hf O O Hf O O O O O Hf Hf O Hf O O O O O Hf O Hf Hf Hf O Hf O Hf O Hf O O O O O O Hf Hf Hf O Hf O O O Hf Hf Hf O O O O Hf Hf O O O O Cs O Sc O Sc O O O Cs Sc Cs Sc Cs", "tags": "1110011010111111010010010010010001010111011110111000001101001110101001011121111211222112221122121211212122222221122212121212111222121121211211121111111111111111", "positions_angstrom": [[3.64, 4.047, 12.955], [9.81, 8.317, 12.261], [1.432, 4.828, 11.862], [1.158, 9.436, 7.518], [10.282, 9.322, 8.324], [4.84, 4.187, 13.991], [5.204, 1.402, 16.237], [3.871, 9.848, 6.832], [2.003, 3.835, 13.009], [7.702, 5.45, 6.783], [3.638, 0.277, 9.764], [3.646, 7.114, 10.734], [4.628, 10.061, 10.896], [5.56, 9.653, 12.186], [7.534, 7.186, 13.169], [9.419, 3.382, 13.033], [6.388, 6.367, 6.584], [10.164, 1.52, 11.232], [8.786, 3.986, 9.176], [4.925, 8.612, 6.662], [10.17, 4.674, 9.515], [4.45, 1.598, 9.153], [5.206, 7.167, 7.345], [8.534, 7.414, 10.508], [5.641, 7.363, 8.91], [8.546, 9.056, 5.744], [5.956, 6.823, 12.83], [4.771, 2.083, 7.64], [7.656, 3.997, 6.049], [1.17, 4.816, 10.166], [1.164, 9.407, 5.906], [3.706, 4.853, 8.24], [9.131, 0.048, 6.147], [4.828, 4.966, 9.414], [3.899, 6.18, 7.304], [8.218, 3.306, 10.526], [9.299, 10.493, 7.776], [8.94, 2.537, 11.802], [7.429, 1.215, 14.889], [5.453, 5.719, 13.896], [9.624, 7.906, 7.863], [10.164, 7.739, 10.664], [2.233, 0.637, 10.497], [6.662, 1.601, 13.502], [5.136, 8.265, 12.966], [0.422, 7.996, 5.498], [1.48, 3.098, 10.115], [6.052, 6.276, 11.33], [4.918, 6.456, 10.136], [3.931, 3.467, 7.408], [6.352, 2.299, 7.508], [4.395, 0.877, 6.597], [0.125, 0.099, 5.44], [2.744, 9.601, 5.647], [0.754, 6.647, 10.424], [1.265, 1.87, 11.073], [9.46, 7.758, 6.228], [7.703, 1.53, 12.28], [7.792, 2.586, 6.854], [8.871, 6.288, 6.007], [5.992, 3.079, 13.697], [5.55, 0.431, 13.182], [7.219, 10.156, 17.012], [8.246, 1.367, 5.865], [6.792, 1.086, 16.408], [8.867, 2.793, 8.065], [1.774, 2.25, 12.606], [2.251, 5.004, 8.939], [7.91, 5.144, 8.389], [8.198, 8.077, 11.972], [3.472, 9.816, 8.42], [10.44, 9.186, 9.902], [2.057, 2.404, 18.976], [3.363, 7.809, 18.982], [1.502, 9.473, 24.557], [3.843, 3.659, 18.529], [2.265, 2.119, 16.877], [0.908, 0.608, 18.887], [0.47, 5.939, 20.447], [6.745, 5.974, 24.56], [3.249, 9.487, 20.929], [1.28, 4.27, 18.35], [1.817, 7.722, 22.74], [9.56, 9.478, 24.507], [9.556, 5.982, 24.514], [2.912, 6.031, 17.13], [0.501, 2.602, 20.352], [5.597, 0.725, 24.128], [4.347, 4.232, 22.547], [8.189, 5.978, 23.038], [5.821, 9.492, 20.652], [4.737, 7.811, 20.47], [4.347, 0.725, 22.542], [7.073, 4.227, 22.744], [7.168, 6.035, 19.013], [7.072, 0.726, 22.744], [5.918, 7.921, 18.675], [4.303, 5.985, 24.505], [8.448, 6.03, 20.894], [3.407, 0.565, 18.85], [5.601, 4.226, 24.132], [4.695, 0.746, 20.476], [7.071, 7.727, 22.746], [4.647, 4.142, 20.422], [1.82, 0.725, 22.74], [9.599, 0.726, 22.554], [9.559, 2.476, 24.509], [6.746, 9.477, 24.56], [1.818, 4.229, 22.734], [2.935, 9.474, 23.024], [4.304, 9.477, 24.497], [9.97, 0.742, 20.441], [1.947, 9.435, 19.366], [0.354, 0.724, 24.135], [9.598, 4.229, 22.555], [5.597, 7.726, 24.132], [6.09, 0.818, 19.003], [0.355, 4.225, 24.136], [8.458, 7.713, 18.84], [0.352, 7.723, 24.138], [0.819, 7.803, 18.83], [1.501, 5.971, 24.558], [0.519, 9.437, 20.771], [1.502, 2.478, 24.551], [6.224, 4.114, 19.097], [3.184, 5.784, 20.687], [7.339, 2.412, 19.332], [2.938, 5.976, 23.027], [8.187, 9.476, 23.036], [4.304, 2.477, 24.496], [9.832, 4.294, 20.432], [6.746, 2.476, 24.556], [8.639, 0.768, 18.992], [8.496, 9.456, 20.82], [8.189, 2.476, 23.034], [9.786, 7.714, 20.388], [2.936, 2.478, 23.022], [3.208, 2.464, 20.791], [8.557, 2.507, 20.941], [9.6, 7.723, 22.554], [5.739, 6.045, 20.497], [1.993, 6.105, 19.02], [7.273, 9.565, 19.032], [4.346, 7.725, 22.544], [1.577, 4.169, 14.556], [7.203, 2.51, 17.186], [6.113, 5.782, 17.198], [6.904, 10.033, 9.003], [3.625, 9.098, 16.53], [4.422, 7.44, 17.212], [8.64, 4.376, 18.869], [5.498, 3.859, 17.198], [4.316, 4.055, 15.527], [7.123, 9.306, 11.746], [5.795, 2.455, 20.836], [10.433, 1.155, 14.777], [2.41, 4.141, 16.388], [8.894, 5.15, 15.146], [3.608, 0.527, 16.822], [2.207, 7.493, 13.06]]}, "structure_after_r2SCAN": {"cell_angstrom": [10.5, 10.5, 30.0], "elements": "O O O O Si Si O Si Si Si Si O O Si O O O O Si O O O Si O O O Si Si O Si Si Si Si O O O O Si O O O Si O Si O O O O Si O O O O O O Si Si O Si O O O O O Si O O O O Si O O Hf O O O O O O O O O O O O O O Hf O Hf O Hf O O Hf O O O O O Hf Hf O Hf O O O O O Hf O Hf Hf Hf O Hf O Hf O Hf O O O O O O Hf Hf Hf O Hf O O O Hf Hf Hf O O O O Hf Hf O O O O Cs O Sc O Sc O O O Cs Sc Cs Sc Cs", "tags": "1110011010111111010010010010010001010111011110111000001101001110101001011121111211222112221122121211212122222221122212121212111222121121211211121111111111111111", "positions_angstrom": [[3.697, 3.86, 12.774], [9.808, 8.279, 12.254], [1.44, 4.763, 11.835], [1.158, 9.436, 7.518], [10.282, 9.322, 8.324], [4.913, 4.039, 13.791], [5.409, 1.235, 16.055], [3.871, 9.848, 6.832], [2.059, 3.713, 12.897], [7.702, 5.45, 6.783], [3.648, 0.263, 9.745], [3.722, 7.012, 10.818], [4.619, 9.995, 10.851], [5.547, 9.555, 12.126], [7.544, 7.115, 13.144], [9.384, 3.117, 12.996], [6.388, 6.367, 6.584], [10.142, 1.448, 11.044], [8.786, 3.986, 9.176], [4.925, 8.612, 6.662], [10.174, 4.666, 9.508], [4.45, 1.598, 9.153], [5.206, 7.167, 7.345], [8.571, 7.355, 10.482], [5.641, 7.363, 8.91], [8.546, 9.056, 5.744], [5.976, 6.749, 12.756], [4.771, 2.083, 7.64], [7.656, 3.997, 6.049], [1.171, 4.804, 10.15], [1.164, 9.407, 5.906], [3.706, 4.853, 8.24], [9.131, 0.048, 6.147], [4.85, 4.941, 9.388], [3.899, 6.18, 7.304], [8.21, 3.333, 10.525], [9.299, 10.493, 7.776], [8.921, 2.402, 11.684], [7.556, 1.016, 14.605], [5.431, 5.607, 13.757], [9.624, 7.906, 7.863], [10.186, 7.717, 10.654], [2.223, 0.592, 10.431], [6.712, 1.474, 13.295], [5.147, 8.18, 12.938], [0.422, 7.996, 5.498], [1.486, 3.075, 10.056], [6.157, 6.228, 11.255], [4.97, 6.413, 10.122], [3.931, 3.467, 7.408], [6.352, 2.299, 7.508], [4.395, 0.877, 6.597], [0.125, 0.099, 5.44], [2.744, 9.601, 5.647], [0.784, 6.623, 10.448], [1.24, 1.813, 10.961], [9.46, 7.758, 6.228], [7.662, 1.372, 12.006], [7.792, 2.586, 6.854], [8.871, 6.288, 6.007], [6.109, 2.981, 13.496], [5.529, 0.35, 13.1], [7.44, 9.904, 16.694], [8.246, 1.367, 5.865], [6.996, 0.85, 16.144], [8.867, 2.793, 8.065], [1.733, 2.152, 12.507], [2.251, 5.004, 8.939], [7.91, 5.144, 8.389], [8.204, 8.004, 11.942], [3.472, 9.816, 8.42], [10.459, 9.163, 9.901], [2.307, 2.119, 18.706], [3.617, 7.524, 18.698], [1.796, 9.19, 24.234], [4.061, 3.412, 18.239], [2.466, 1.866, 16.613], [1.163, 0.323, 18.576], [0.738, 5.683, 20.183], [7.039, 5.692, 24.237], [3.534, 9.221, 20.603], [1.491, 4.005, 18.141], [2.111, 7.439, 22.418], [9.854, 9.195, 24.185], [9.85, 5.699, 24.192], [3.114, 5.791, 16.87], [0.773, 2.302, 20.072], [5.891, 0.442, 23.806], [4.641, 3.949, 22.224], [8.483, 5.695, 22.715], [6.11, 9.222, 20.334], [5.019, 7.547, 20.152], [4.641, 0.442, 22.22], [7.367, 3.944, 22.422], [7.422, 5.746, 18.681], [7.366, 0.443, 22.421], [6.165, 7.659, 18.344], [4.597, 5.702, 24.183], [8.718, 5.744, 20.566], [3.66, 0.296, 18.529], [5.895, 3.943, 23.809], [4.964, 0.472, 20.152], [7.365, 7.444, 22.424], [4.919, 3.868, 20.11], [2.114, 0.442, 22.417], [9.893, 0.443, 22.231], [9.853, 2.193, 24.186], [7.04, 9.194, 24.237], [2.112, 3.946, 22.412], [3.229, 9.191, 22.701], [4.598, 9.194, 24.174], [10.233, 0.449, 20.122], [2.212, 9.155, 19.052], [0.648, 0.441, 23.812], [9.892, 3.946, 22.232], [5.891, 7.443, 23.81], [6.349, 0.553, 18.689], [0.649, 3.942, 23.813], [8.708, 7.437, 18.526], [0.646, 7.44, 23.816], [1.07, 7.527, 18.519], [1.795, 5.688, 24.236], [0.801, 9.152, 20.461], [1.796, 2.195, 24.229], [6.471, 3.828, 18.778], [3.463, 5.509, 20.406], [7.606, 2.14, 19.032], [3.232, 5.693, 22.704], [8.481, 9.194, 22.714], [4.598, 2.194, 24.174], [10.12, 4.018, 20.094], [7.04, 2.193, 24.233], [8.897, 0.487, 18.68], [8.777, 9.18, 20.496], [8.483, 2.193, 22.712], [10.048, 7.438, 20.067], [3.23, 2.195, 22.699], [3.488, 2.175, 20.484], [8.84, 2.239, 20.62], [9.894, 7.44, 22.231], [6.006, 5.774, 20.163], [2.25, 5.844, 18.769], [7.53, 9.288, 18.708], [4.64, 7.442, 22.222], [1.656, 4.045, 14.436], [7.486, 2.246, 16.903], [6.336, 5.489, 16.897], [6.898, 9.998, 8.966], [3.83, 8.846, 16.272], [4.643, 7.169, 16.911], [8.9, 4.102, 18.55], [5.722, 3.55, 16.902], [4.433, 3.817, 15.319], [7.105, 9.206, 11.692], [6.069, 2.181, 20.528], [10.508, 0.967, 14.698], [2.571, 3.909, 16.204], [9.096, 5.056, 14.878], [3.796, 0.29, 16.501], [2.234, 7.385, 13.071]]}, "run_times": ["melt and quench of 2 cells with the learned potential PET-MAD, 64 runs (160 atoms): 2,066 to 4,854 s each on 4 vCPUs (AMD EPYC, Intel Xeon).", "r²SCAN relaxation, 127 runs (160 atoms): 124 to 1,353 s each on 16 vCPUs (AMD EPYC, Intel Xeon).", "HSE06 single point, 4 runs (160 atoms): 469 to 1,361 s each on 16 vCPUs (AMD EPYC, Intel Xeon)."]}